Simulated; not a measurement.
{"formula": "MgIn2GeN4", "space_group": "I-42m", "property": "spin–orbit splittings at the band edges", "method": {"name": "r²SCAN with spin–orbit coupling", "program": "dft", "known_error": "In our tests on 11 semiconductors with no atom heavier than tellurium, r²SCAN's split-off energies were typically 5% under the measured ones (in Carrier and Wei, arXiv:cond-mat/0403409), while its gaps are usually too narrow, and its spin splittings have had only one test against measurement (Sakano et al., arXiv:1205.3005)."}, "notes": ["The bands, and so the gap, were made self-consistent with spin–orbit coupling, with no atom moved.", "The remaining notes are on the crystal's structure and ground state.", "The gap in r²SCAN is typically 20 to 30% too narrow, by our tests."], "values": {"r²SCAN_gap_without_the_coupling_eV": 1.24, "r²SCAN_gap_with_the_coupling_eV": 1.24, "valence_top_at": "Γ", "conduction_bottom_at": "Γ", "valence_spin_splitting_meV": 0, "valence_spin_splitting_coefficient_α_eV_Å": "under 0.05", "conduction_spin_splitting_meV": 0, "conduction_spin_splitting_coefficient_α_eV_Å": "under 0.05"}, "structure": {"cell": {"a": 4.838, "c": 9.295}, "sites": [["Mg", "2a", 0, 0, 0], ["In", "4d", 0, 0.5, 0.25], ["Ge", "2b", 0, 0, 0.5], ["N", "8i", 0.2295, 0.2295, 0.3891]], "relaxed_in": "r²SCAN", "starting_structure": "a calculated one from the Alexandria database"}, "ground_state": {"method": "r²SCAN", "program": "dft", "energy_above_hull_meV_per_atom": 40, "magnetic_order": "none"}, "notes_on_the_results": {"notes": ["Without the coupling, the valence edge at Γ has three levels within 285 meV. With it, the second pair of levels there lies 8.5 meV lower than the first, and the third 291 meV lower. The closest fit to one threefold level has a split-off energy of 13 meV. That doesn't count as a value, since unrelated levels can fit so small an energy by chance.", "Without the coupling, the conduction edge isn't a threefold level that lies clear of the other bands, so it gets no split-off energy.", "Spins at the valence edge: the band's two branches lie within 1 meV of each other. Near Γ they have no splitting that is linear in k, or one with a coefficient under 0.05 eV Å.", "Spins at the conduction edge: the band's two branches lie within 1 meV of each other. Near Γ they have no splitting that is linear in k, or one with a coefficient under 0.05 eV Å."]}, "run_times": {"this_property": ["r²SCAN+SOC single point with band energies (8 atoms, 75 k-points, with a search for the band edges over many further k-points): 13 s on 16 vCPUs (AMD EPYC)."]}}